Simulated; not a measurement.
{"formula": "Ru2TiSi", "space_group": "P4/mmm", "property": "Mössbauer parameters", "of": {"nucleus": "99Ru"}, "method": {"name": "r²SCAN", "program": "dft", "known_error": "In our tests its isomer shifts missed 11 measured ones by 0.06 mm/s on average, of a range of 1.9."}, "notes": ["The parameters are for atoms at rest. Velocities are for the γ ray of 89.4 keV. The coupling is eQVzz, for the excited level's tabulated quadrupole moment Q of +231 mb (Stone, IAEA, INDC(NDS)-0833, 2021).", "The isomer shift is against Ru metal, from the density at the nucleus by a straight line that is fitted to the measured shifts of 11 sites. Four of those are complex ions, which we calculated in salts of our own choice. We haven't compared this nucleus's calculated couplings with measured ones."], "structure": {"cell": {"a": 4.179, "c": 3.032}, "sites": [["Ru", "2e", 0, 0.5, 0.5], ["Ti", "1a", 0, 0, 0], ["Si", "1c", 0.5, 0.5, 0]], "relaxed_in": "r²SCAN", "starting_structure": "a calculated one from the Open Quantum Materials Database"}, "values": {"sites": {"Ru": {"isomer_shift_mm_per_s": -0.31, "quadrupole_coupling_mm_per_s": -0.27, "Vzz_1e21_V_per_m2": -3.48, "asymmetry": 0.54, "Vzz_axis": "at right angles to c"}}}, "ground_state": {"method": "r²SCAN", "program": "dft", "energy_above_hull_meV_per_atom": 79, "magnetic_order": "none"}, "notes_on_the_results": {"notes": ["By Löwdin's projections, Ru's d orbitals hold 7.50 electrons, and dxy + dx²−y² − (dxz + dyz)/2 − dz² is −0.02, with z along the axis of Vzz. These counts move charge from anions to cations, so they compare only between sites with like neighbours, and to about 0.03 electron. A positive imbalance makes Vzz more positive, but uneven p orbitals, which aren't counted, often outweigh it.", "The remaining notes are on the crystal's structure and ground state.", "The crystal lies 79 meV per atom above another structure of this formula, one from the Materials Project in space group Fm-3m."]}, "run_times": {"this_property": ["r²SCAN single point with electric field gradients (4 atoms, 18,772 k-points): 13 s on 16 vCPUs (AMD EPYC).", "r²SCAN single point with electric field gradients (4 atoms, 7,056 k-points): 18 s on 4 vCPUs (AMD EPYC).", "r²SCAN single point (4 atoms, 3,872 k-points): 11 s on 4 vCPUs (AMD EPYC).", "Together these used 5.4 vCPU-minutes."]}}